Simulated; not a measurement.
{"formula": "LiCaSn", "space_group": "P-6m2", "property": "Bader charges", "method": {"name": "r²SCAN, with Bader's analysis of the density", "program": "our DFT code", "known_error": "In our tests on over 100 crystals, our DFT code's and VASP's mean charges of an element differed by 0.01 e in the median, and by about 0.3 e at most, in perchlorates, where our DFT code's match a calculation with all the electrons."}, "notes": ["Sites are numbered by element in the order of the structure's list, and are given only where an element's atoms differ by 0.05 e or more.", "A Bader charge is not an oxidation state: in a salt it's usually smaller, and in an alloy it also counts how the atoms share the space.", "Our own script averages the atoms' charges, and gives any maximum of the density on a bond between two like atoms of a non-metal or metalloid to those atoms.", "Electrons between the atoms, as in an electride, count as an atom's unless the density has a maximum there.", "The values leave out spin–orbit coupling."], "values": {"mean_charges_e": {"Li": 0.85, "Ca": 1.33, "Sn": -2.18}, "charges_of_unlike_sites_e": {"Sn1": -2.56, "Sn2": -1.99}, "mean_basin_volumes_Å3": {"Li": 4.1, "Ca": 16.0, "Sn": 54.9}}, "structure": {"cell": {"a": 4.902, "c": 10.809}, "sites": [["Li", "1a", 0, 0, 0], ["Li", "2h", "1/3", "2/3", 0.303], ["Ca", "1f", "2/3", "1/3", 0.5], ["Ca", "2i", "2/3", "1/3", 0.1672], ["Sn", "1c", "1/3", "2/3", 0], ["Sn", "2g", 0, 0, 0.3538]], "relaxed_in": "r²SCAN", "starting_structure": "a calculated one from the Materials Project"}, "ground_state": {"method": "r²SCAN", "program": "our DFT code", "energy_above_hull_meV_per_atom": 0, "magnetic_order": "none"}, "notes_on_the_results": {"notes": ["The remaining notes are on the crystal's structure and ground state.", "The crystal's relaxation began in space group P3m1 with 9 atoms in the primitive cell, and ended within 0.03 Å of the higher symmetry of space group P-6m2."]}, "run_times": {"this_property": ["Our DFT code, r²SCAN single point with Bader charges (9 atoms, 500 k-points): 45 s on 4 vCPUs (AMD EPYC)."]}}